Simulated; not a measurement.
{"formula": "BaAgScTe2Se", "space_group": "Cmcm", "property": "point defect", "of": {"defect": "Te vacancy"}, "method": {"name": "r²SCAN+rVV10 supercell at one k-point, searched from several starting structures in PBEsol, corrected for its size, and set against HSE06's band edges", "program": "VASP 6.6.1, with our DFT code for the band edges and the permittivity, and pydefect 0.10.1 for the correction", "known_error": "Seven anion vacancies' levels were 0.6 eV from measured ones on average; formation energies were 0.5 eV off for Schottky and Frenkel pairs, nearly all in halides, and a like calculation of neutral oxygen vacancies was 0.8 eV off."}, "notes": ["The remaining notes are on the crystal's structure and ground state.", "r²SCAN+rVV10 puts Cu's and Ag's filled d levels too high, so such a compound's gap is typically 0.6 to 1.1 eV too narrow, and can close.", "With spin–orbit coupling a gap in r²SCAN+rVV10 is usually too narrow, so it needn't be nearer the real one than the gap without."], "caution": "Some of these results are doubtful; see the notes after them.", "values": {"host_band_gap_eV": 1.24, "stable_charges": [2, 1, 0], "further_charges_may_be_stable": true, "transition_levels": [{"charges": "+2/+1", "above_valence_band_eV": 0.52, "below_conduction_band_eV": 0.72}, {"charges": "+1/0", "above_valence_band_eV": 0.54, "below_conduction_band_eV": 0.7}], "formation_energy_with_fermi_level_at_valence_band_top_eV": {"+2": 1.28, "+1": 1.79, "0": 2.34}, "formation_energy_with_fermi_level_in_mid_gap_eV": 2.34, "growth_for_these_energies": {"favours_the_defect": "most", "chemical_potentials_from_elements_at_0_K_eV": {"Te": -0.36}, "in_equilibrium_with": ["the phases into which the crystal would decompose, in its place", "elemental Ag", "solid BaAg₂Te₂ from the Materials Project", "solid BaTe from the Materials Project"]}, "opposite_growth": {"chemical_potentials_from_elements_at_0_K_eV": {"Te": -0.06}, "in_equilibrium_with": ["the phases into which the crystal would decompose, in its place", "solid BaAg₂Te₂ from the Materials Project", "solid BaSc₂Se₄ (structure by analogy)", "solid BaAgScTe₃ from OQMD", "solid Sc₂Se₃ from the Materials Project", "solid Ba₃Ag₂Te₆ from our own calculations"], "adds_to_formation_energy_eV": 0.3}, "unpaired_electrons": {"+2": 0, "+1": 1, "0": 0}, "capture_of_a_carrier": {"charge_before": 1, "captures": "electron", "zero_phonon_line_eV": 0.7, "relaxation_energy_eV": 0.47, "mean_phonon_energy_meV": 13, "huang_rhys_factor": 35.1, "classical_barrier_to_nonradiative_capture_eV": 0.03, "emission_peak_if_radiative_eV": null, "emission_width_at_300_K_eV": null}}, "structure": {"cell": {"a": 4.347, "b": 14.564, "c": 10.768}, "sites": [["Ag", "4c", 0, 0.472, 0.25], ["Ba", "4c", 0, 0.7425, 0.25], ["Sc", "4a", 0, 0, 0], ["Te", "8f", 0, 0.3635, 0.0432], ["Se", "4c", 0, 0.0722, 0.25]], "relaxed_in": "r²SCAN+rVV10", "starting_structure": "a calculated one from the Open Quantum Materials Database"}, "ground_state": {"method": "r²SCAN+rVV10", "program": "our DFT code", "energy_above_hull_meV_per_atom": 46, "magnetic_order": "none"}, "notes_on_the_results": {"notes": ["By its imaginary polar vibration the perfect crystal would distort at 0 K, and these numbers are for the undistorted form.", "Charges from +2 to 0 were calculated, in a supercell of 48 atoms whose images lie 9.8 Å apart. There, at one mean-value k-point, away from Γ, VASP relaxed six defect structures with PBEsol, and then, with r²SCAN+rVV10, the best at each charge that the defect held. A relaxation stops, often at its first step in the second functional, once it is predicted to gain under 4 meV more in the first or 8 meV in the second, and that gain is counted. One that runs out of steps may have up to 50 meV left. The size correction (after Kumagai and Oba) uses a static permittivity taken as 15 to over 200 by axis. In our DFT code's perturbation theory with r²SCAN a polar vibration is imaginary, at 23i cm⁻¹, so the crystal has no static permittivity of its own, and that vibration is taken as real and very soft.", "Aligned by the mean electrostatic potential, HSE06's valence-band top lies 0.25 eV below r²SCAN+rVV10's, and its conduction-band bottom 0.21 eV above r²SCAN+rVV10's, whose gap is 0.78 eV with the supercell's settings. These values leave out spin–orbit coupling, which narrows the ground state's gap by 0.15 eV. Unless it is said below, a deep level stays put while those edges move, so its depth changes by that edge's shift.", "At a charge of +2, its nearest Ag (at first 2.73 Å away) moves about 0.9 Å outwards, and its 2 nearest Sc (at first 2.98 Å away) move about 0.4 Å outwards. At a charge of +1, with one unpaired electron and 64% of the atoms' spin on two Sc and one Ag, its nearest Ag (at first 2.73 Å away) moves about 0.6 Å inwards, and its 2 nearest Sc (at first 2.98 Å away) move about 0.2 Å outwards. At a charge of 0, one Ag atom nearby moves 1.1 Å towards the site, and then has 2 Se at 2.93 Å, 2 Sc at 2.97 to 3.00 Å and 2 Te at 3.08 to 3.69 Å.", "These energies put the crystal 46 meV per atom above its competing phases of other formulas, so it is taken as level with them, which narrows the chemical potentials' range or fixes them.", "At a charge of +1 the defect can capture an electron from the conduction-band bottom, which frees 0.70 eV. The atoms then move, by 5.6 amu^½ Å in mass-weighted distance, and give 0.47 eV to phonons, so the emission peaks at 0.22 eV. Of that relaxation, 0.16 eV is the correction for the cell's size, mostly for the ions' polarisation beyond it. The motion and its forces are only those within the cell. By the forces that set off that motion, the phonons' mean energy is 13 meV, and so the Huang–Rhys factor is 35. That makes the band 0.19 eV wide at half its height in the cold, and 0.37 eV at 300 K. The two states' parabolas cross 0.03 eV up, which is the classical barrier to capture without light. Any error in HSE06's gap passes into these energies. Stiff modes rule the phonons' mean energy, so the Huang–Rhys factor is a lower bound. By these energies so much of what the capture frees goes to phonons that it would hardly give light, so its peak and width are only for information. In our tests in GaN, this method's emission peaks were 0.15 to 0.9 eV too low.", "No run was made at a negative charge, since the search stops where PBEsol shows no level of the defect's own for more electrons, so such a state isn't ruled out.", "The charge +1 is stable by only 0.01 eV, which is within this method's error, so it may not be stable at all. Only the nearest neighbours are listed, so longer bonds may be left out."]}, "run_times": {"this_property": ["Our DFT code, r²SCAN single point, 2 runs (12 atoms): 11 s (48 k-points) and 18 s (120 k-points) on 4 vCPUs (AMD EPYC).", "Our DFT code, r²SCAN single point with band energies (12 atoms, 80 k-points, bands at 101 k-points): 14 s on 16 vCPUs (AMD EPYC).", "Our DFT code, r²SCAN single point with band energies, 2 runs (12 atoms): 19 s (80 k-points, bands at 18 k-points) and 27 s (81 k-points, bands at 4 k-points) on 4 vCPUs.", "Our DFT code, HSE06 single point with band energies (12 atoms, 48 k-points, bands at 1 k-point): 3.4 min on 16 vCPUs (Intel Xeon).", "Our DFT code, HSE06 single point (12 atoms, 48 k-points): 2.3 min on 16 vCPUs (Intel Xeon).", "Our DFT code, r²SCAN DFPT Γ-point phonons, permittivity and Born charges with their ground state (12 atoms, 80 k-points, 675-point k-mesh for the density and further k-points of its own for the field's response): 9.8 min on 16 vCPUs (Intel Xeon).", "Our DFT code, r²SCAN DFPT Γ-point phonons with their ground state (12 atoms, 288 k-points): 4.5 min on 16 vCPUs (Intel Xeon).", "pydefect, finite-size charge corrections, 9 runs: 2 to 4 s each on 4 vCPUs (AMD EPYC), summing to 28 s.", "Its runs, timed or not, include those on the perfect crystal, and any on an element, but not those behind its hull of competing phases."]}}